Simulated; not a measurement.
{"formula": "Y3Cu4Zn2", "space_group": "C2/m", "property": "electric field gradients and quadrupole couplings", "method": {"name": "r²SCAN", "program": "dft", "known_error": "In our tests on 74 crystals, 83 quadrupole couplings of various elements lay typically 10% from the measured ones, and within 25% four times in five, though small ones can be far off."}, "notes": ["The gradients are for atoms at rest. Vzz is the tensor's principal value of largest size. A coupling is the size of eQVzz/h, for the isotope's tabulated quadrupole moment Q (Stone, IAEA, INDC(NDS)-0833, 2021). A site's number counts its element's sites in the structure's order."], "caution": "Some of these results are doubtful; see the notes after them.", "values": {"sites": {"Y1": {"Vzz_1e21_V_per_m2": -4.54, "asymmetry": 0.21}, "Y2": {"Vzz_1e21_V_per_m2": -3.92, "asymmetry": 0.26}, "Cu1": {"Vzz_1e21_V_per_m2": 5.79, "asymmetry": 0.15, "Vzz_axis": "at 87° to its shortest bond (to Zn)", "isotope": "63Cu", "quadrupole_coupling_size_MHz": 30.8, "highest_NQR_line_MHz": 15.5}, "Cu2": {"Vzz_1e21_V_per_m2": 6.54, "asymmetry": 0.04, "Vzz_axis": "at 85° to its shortest bond (to Zn)", "isotope": "63Cu", "quadrupole_coupling_size_MHz": 34.8, "highest_NQR_line_MHz": 17.4}, "Zn": {"Vzz_1e21_V_per_m2": 7.94, "asymmetry": 0.03, "isotope": "67Zn", "quadrupole_coupling_size_MHz": 23.4, "highest_NQR_line_MHz": 7.02}}}, "structure": {"cell": {"a": 10.395, "b": 4.255, "c": 8.167, "beta": 110.46}, "sites": [["Y", "2a", 0, 0, 0], ["Y", "4i", 0.3419, 0, 0.3241], ["Cu", "4i", 0.066, 0, 0.3993], ["Cu", "4i", 0.2765, 0, 0.9432], ["Zn", "4i", 0.3751, 0, 0.7093]], "relaxed_in": "r²SCAN", "starting_structure": "a calculated one from the Alexandria database"}, "ground_state": {"method": "r²SCAN", "program": "dft", "energy_above_hull_meV_per_atom": 22, "magnetic_order": "none"}, "notes_on_the_results": {"notes": ["By Löwdin's projections, Cu1's d orbitals hold 9.74 electrons, and dxy + dx²−y² − (dxz + dyz)/2 − dz² is −0.01, with z along the axis of Vzz; Cu2's d orbitals hold 9.73 electrons, and dxy + dx²−y² − (dxz + dyz)/2 − dz² is −0.01, with z along the axis of Vzz. These counts move charge from anions to cations, so they compare only between sites with like neighbours, and to about 0.03 electron. A positive imbalance makes Vzz more positive, but uneven p orbitals, which aren't counted, often outweigh it.", "At Y1, Y2 and Zn, a coarser mesh of k-points may change the gradient by up to a quarter, or by 0.04 × 10²¹ V/m² where it is small."]}, "run_times": {"this_property": ["r²SCAN single point with electric field gradients, 2 runs (9 atoms): 25 s (1,200 k-points) and 57 s (2,800 k-points) on 16 vCPUs (AMD EPYC).", "r²SCAN single point (9 atoms, 576 k-points): 22 s on 16 vCPUs (AMD EPYC).", "Together these used 28 vCPU-minutes."]}}